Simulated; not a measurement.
{"formula": "Fe3Zn10", "space_group": "Fmm2", "property": "magnetic ground state among collinear orders", "method": {"name": "r²SCAN", "program": "dft", "known_error": "On metals of V to Ni other than oxides and halides in our tests, it told rightly whether a magnet has a net moment or is an antiferromagnet in 82 of 96, made strong magnets' net moments 14% too large on average, and gave moments to 13 of 22 that have no magnetic order. Its competing phases and elements may have used any of our builds. Put on one zero, their energies agreed within 0.13 meV per atom in nine of ten, but about one magnetic run in fifty ended in another state."}, "notes": ["The moments are spins alone, and a site's is that within a sphere whose radius is about 0.4 of its atom's shortest bond.", "A label such as Fe1 counts that element's sites, in the structure's order.", "Moments that are too large can reverse the polarisation's sign, as they do in iron.", "r²SCAN puts the magnetic metals Cr, Fe and Co too low in energy beside many of their compounds, so one that has been made can seem unstable, most of all where that element is among its competing phases.", "In our tests r²SCAN made most magnetic metals' net moments too large, a few by over half. A weak moment can be several times too large, and even a large one may not be real."], "caution": "Some of these results are doubtful; see the notes after them.", "structure": {"cell": {"a": 12.569, "b": 12.59, "c": 8.918}, "sites": [["Fe", "8c", 0, 0.1631, 0], ["Fe", "8d", 0.1031, 0, 0.0656], ["Fe", "8d", 0.1702, 0, 0.3347], ["Zn", "4a", 0, 0, 0.529], ["Zn", "4a", 0, 0, 0.815], ["Zn", "8c", 0, 0.1035, 0.2721], ["Zn", "8c", 0, 0.1941, 0.7174], ["Zn", "8d", 0.1963, 0, 0.6158], ["Zn", "16e", 0.1256, 0.1771, 0.4752], ["Zn", "16e", 0.178, 0.1295, 0.8646], ["Zn", "16e", 0.1788, 0.1778, 0.1685]], "relaxed_in": "r²SCAN", "starting_structure": "a calculated one from the Materials Project"}, "values": {"magnetic_order": "ferromagnetic", "kind_of_order_is_decided_in_this_method": true, "net_moment_μB_per_formula_unit": 7.1, "magnetisation_T": 0.47, "site_moments_μB": {"Fe1": 2.52, "Fe2": 2.83, "Fe3": 2.45, "Zn2": -0.03, "Zn3": -0.04, "Zn4": -0.04, "Zn5": -0.04, "Zn6": -0.04, "Zn7": -0.04}, "spin_polarisation_at_fermi_level_percent": -49, "list_of_orders": [{"order": "parallel spins", "energy_meV_per_magnetic_atom": 0}, {"order": "spins opposed in none of the Fe1–Fe2 pairs at 2.50 Å, none of the Fe2–Fe3 pairs at 3.52 Å and all of the Fe1–Fe1 pairs at 4.97 Å", "energy_meV_per_magnetic_atom": 12.3}, {"order": "spins opposed in none of the Fe1–Fe2 pairs at 2.50 Å, half of the Fe2–Fe3 pairs at 3.52 Å and half of the Fe1–Fe1 pairs at 4.97 Å", "energy_meV_per_magnetic_atom": 18.8}, {"order": "spins opposed in all of the Fe1–Fe2 pairs at 2.50 Å, none of the Fe2–Fe3 pairs at 3.52 Å and none of the Fe1–Fe1 pairs at 4.97 Å", "energy_meV_per_magnetic_atom": 198}]}, "ground_state": {"method": "r²SCAN", "program": "dft", "energy_above_hull_meV_per_atom": 4}, "notes_on_the_results": {"notes": ["By their coarse meshes of k-points, the list's energies can be several meV off.", "The polarisation is averaged over about 0.1 eV, and is negative since it favours the minority spin.", "This is the lowest state found from 27 collinear starts. The list's distances and energies, per Fe, are from rougher runs with fewer k-points, on the structure relaxed from parallel spins. With the two compared states relaxed and with the full k-points, the best other state lies 7.0 meV per Fe higher. The list leaves out further states, from +36 up."]}}